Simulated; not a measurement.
{"formula": "SrPa4O10", "space_group": "I4/mmm", "property": "magnetic ground state among collinear orders", "method": {"name": "r²SCAN", "program": "dft", "known_error": "On compounds of Ce, Yb and the actinides in our tests, it told rightly whether a magnet has a net moment or is an antiferromagnet in 29 of 41, and gave moments to 30 of 43 that have no magnetic order. Its competing phases and elements may have used any of our builds. Put on one zero, their energies agreed within 0.13 meV per atom in nine of ten, but about one magnetic run in fifty ended in another state."}, "notes": ["The moments are spins alone, and a site's is that within a sphere whose radius is about 0.4 of its atom's shortest bond.", "A label such as Pa1 counts that element's sites, in the structure's order.", "The values with spin–orbit coupling rest on a further run, with no atom moved and the spins started along c. All the others leave it out.", "The polarisation is averaged over about 0.1 eV.", "Few compounds of Pa have been made, so a missing competing phase is likelier than usual.", "A partly filled 5f shell has several states in r²SCAN, and a calculation can end in one that is up to 0.1 eV per atom above the lowest, with another gap and another ranking of the magnetic orders.", "The moments on protactinium are the spins alone, without the orbital moment, which opposes the spin and is usually as large or larger. The real moments on protactinium, and their order, may be quite different, or they may vanish.", "r²SCAN can give a metal moments that are too large, or that the real one lacks, and can choose the wrong order."], "caution": "Some of these results are doubtful; see the notes after them.", "structure": {"cell": {"a": 3.843, "c": 27.85}, "sites": [["Sr", "2a", 0, 0, 0], ["Pa", "4e", 0, 0, 0.2001], ["Pa", "4e", 0, 0, 0.4012], ["O", "4d", 0, 0.5, 0.25], ["O", "8g", 0, 0.5, 0.0593], ["O", "8g", 0, 0.5, 0.1535]], "relaxed_in": "r²SCAN", "starting_structure": "a calculated one from the Alexandria database"}, "values": {"magnetic_order": "ferromagnetic", "kind_of_order_is_decided_in_this_method": false, "net_moment_μB_per_formula_unit": 2.0, "magnetisation_T": 0.11, "site_moments_μB": {"Pa1": 0.54, "Pa2": 0.2}, "spin_polarisation_at_fermi_level_percent": 78, "whole_band_gap_of_the_insulating_spin_eV": 2.89, "with_spin_orbit": {"sizes_of_spin_moments_μB": {"Pa": {"from": 0.1, "to": 0.35}}, "net_spin_moment_μB_per_formula_unit": 1.23}, "without_it_on_the_same_k_points": {"sizes_of_spin_moments_μB": {"Pa": {"from": 0.2, "to": 0.54}}, "net_spin_moment_μB_per_formula_unit": 1.99}, "list_of_orders": [{"order": "parallel spins", "energy_meV_per_magnetic_atom": 0}, {"order": "spins opposed in none of the Pa1–Pa1 pairs at 3.84 Å, none at 3.89 Å and all of the Pa2–Pa2 pairs at 5.50 Å", "energy_meV_per_magnetic_atom": 1.8}, {"order": "spins opposed in none of the Pa1–Pa1 pairs at 3.84 Å and all at 3.89 Å (0.5 μB on only half of the Pa)", "energy_meV_per_magnetic_atom": 13.2}, {"order": "spins opposed in all of the Pa1–Pa1 pairs at 3.84 Å and half at 3.89 Å (0.3 μB on only half of the Pa)", "energy_meV_per_magnetic_atom": 24}]}, "ground_state": {"method": "r²SCAN", "program": "dft", "energy_above_hull_meV_per_atom": 29}, "notes_on_the_results": {"notes": ["By their coarse meshes of k-points, the list's energies can be several meV off.", "Another structure of this formula, one built by analogy with a form of MgPa₄O₁₀, in space group I4/m, lies 25 meV per atom below the crystal.", "The magnetic order is undecided, since the lowest states are too close to rank with confidence. The values are for one of them.", "This is the lowest state found from 19 collinear starts. The list's distances and energies, per magnetic atom, are from rougher runs with fewer k-points, on the structure relaxed from parallel spins. The list leaves out further states, from +34 up. The atoms that count as magnetic here are half of the Pa.", "The ground state's Fermi level lies about 0.5 eV above a gap of about 2.3 eV, with 2 electrons between them for every 15 atoms. It is a half-metal, with its gap in the minority spin. The polarisation's average reaches an edge of that gap, so the polarisation isn't a half-metal's 100% in the other spin, and the crystal may only be near one. r²SCAN puts the filled 5f levels of protactinium too high and the empty ones too low, which can close a gap, and then makes its magnetic order and spin polarisation unreliable. Such salts are usually insulators, so the real crystal may well have a gap.", "Spin–orbit coupling takes the ground state's density of states at the Fermi level from 0.34 to 0.66 per eV per atom. So large a change may come from a sharp peak, and is then unreliable."]}}